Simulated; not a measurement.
{"formula": "Mg2O(SO4)", "space_group": "C2/m", "property": "phonon spectrum", "method": {"name": "harmonic phonons by finite displacements in r²SCAN", "program": "Our DFT code for the forces and phonopy 4.13 for the interpolation, with our own scripts for the force constants and sums", "known_error": "In our tests of r²SCAN, 11 of 136 crystals with a measured structure had an imaginary mode, and in 7 crystals whose lowest mode was at 20i to 73i cm⁻¹, VASP's lay within 9 cm⁻¹ of it."}, "notes": ["The force constants are from frozen waves at 6 distinct wavevectors, on a superlattice that is at least 11 Å across.", "The LO–TO splitting is from Born charges and ε∞ found by perturbation theory in our DFT code with r²SCAN.", "The optical frequencies at Γ are without the shift of the longitudinal modes.", "The zone's boundary is listed only where a wave doubles the cell.", "The dispersion's lines are in the reciprocal axes of the conventional cell, and run from Γ up to the wave that doubles the primitive cell. A point with * is interpolated, which is least sure for the lowest branches, and can make a real mode imaginary. At ζ = 0 the longitudinal modes have their shift for that direction.", "A negative frequency is an imaginary one.", "Wavevectors q are in the reciprocal axes of the conventional cell.", "The remaining notes are on the crystal's structure and ground state.", "The gap in r²SCAN is typically 20 to 30% too narrow, by our tests."], "caution": "Some of these results are doubtful; see the notes after them.", "values": {"has_imaginary_modes": true, "most_imaginary_frequency_cm-1": -83, "most_imaginary_at": "q = (1, 0, 0)", "highest_frequency_cm-1": 1313, "optical_frequencies_at_gamma_cm-1": [32, 110, 114, 129, 138, 140, 166, 179, 183, 198, 216, 221, 230, 255, 290, 305, 321, 351, 365, 417, 441, 442, 447, 460, 467, 475, 532, 547, 605, 617, 626, 633, 641, 642, 660, 670, 684, 1005, 1012, 1075, 1086, 1092, 1099, 1226, 1230], "highest_longitudinal_frequency_at_gamma_cm-1": 1311, "frequencies_at_zone_boundary_cm-1": {"q = (1, 0, 0)": [-83, 35, 97, 107, 121, 123, 133, 147, 152, 158, 175, 184, 213, 218, 230, 257, 262, 280, 292, 329, 351, 358, 397, 432, 445, 448, 448, 466, 482, 514, 575, 603, 620, 620, 629, 633, 656, 659, 680, 724, 1005, 1009, 1084, 1100, 1112, 1148, 1219, 1244], "q = (1, 0, 1/2)": [-79, 99, 107, 107, 112, 126, 127, 138, 150, 152, 164, 174, 209, 219, 233, 273, 280, 290, 312, 321, 354, 355, 361, 434, 442, 447, 456, 461, 485, 513, 575, 608, 620, 624, 624, 630, 653, 654, 680, 738, 1004, 1009, 1092, 1092, 1099, 1164, 1223, 1225], "q = (0, 0, 1/2)": [30, 47, 71, 92, 114, 118, 120, 138, 161, 168, 176, 180, 190, 204, 221, 224, 237, 302, 308, 321, 347, 366, 434, 438, 454, 459, 466, 474, 499, 543, 546, 608, 615, 625, 634, 645, 650, 657, 684, 691, 1010, 1012, 1078, 1087, 1091, 1100, 1224, 1312], "q = (1/2, 1/2, 0)": [79, 85, 92, 102, 116, 125, 141, 141, 167, 170, 179, 183, 198, 199, 216, 274, 280, 297, 308, 324, 332, 336, 419, 428, 445, 446, 464, 472, 478, 487, 602, 614, 616, 621, 626, 636, 650, 663, 691, 706, 1007, 1008, 1080, 1094, 1098, 1142, 1235, 1239], "q = (1/2, 1/2, 1/2)": [82, 92, 104, 112, 118, 123, 134, 135, 169, 171, 173, 185, 193, 213, 217, 272, 284, 292, 306, 321, 322, 356, 430, 434, 439, 446, 457, 467, 475, 478, 603, 609, 618, 621, 626, 640, 652, 661, 683, 708, 1008, 1008, 1076, 1092, 1120, 1138, 1232, 1238]}, "dispersion_cm-1": {"(ζ, 0, 0)": {"ζ = 0": [0, 0, 0, 32, 110, 114, 132, 138, 140, 166, 179, 198, 198, 216, 221, 230, 290, 299, 305, 322, 351, 365, 417, 441, 442, 447, 467, 473, 531, 541, 547, 606, 617, 626, 633, 642, 644, 660, 684, 693, 1007, 1012, 1075, 1086, 1092, 1124, 1226, 1281], "ζ = 1/2*": [-49, 75, 87, 91, 114, 130, 131, 135, 148, 160, 171, 172, 206, 208, 224, 233, 270, 295, 298, 332, 351, 361, 413, 435, 441, 446, 463, 475, 511, 524, 562, 604, 618, 620, 632, 633, 649, 657, 683, 710, 1005, 1011, 1084, 1093, 1096, 1131, 1222, 1268], "ζ = 1": [-83, 35, 97, 107, 121, 123, 133, 147, 152, 158, 175, 184, 213, 218, 230, 257, 262, 280, 292, 329, 351, 358, 397, 432, 445, 448, 448, 466, 482, 514, 575, 603, 620, 620, 629, 633, 656, 659, 680, 724, 1005, 1009, 1084, 1100, 1112, 1148, 1219, 1244]}, "(0, ζ, 0)": {"ζ = 0": [0, 0, 0, 79, 110, 114, 129, 138, 140, 166, 179, 183, 198, 221, 230, 232, 255, 290, 305, 321, 351, 417, 434, 441, 442, 453, 460, 467, 475, 532, 547, 605, 617, 628, 633, 641, 642, 660, 670, 736, 1005, 1012, 1075, 1086, 1099, 1175, 1226, 1230], "ζ = 1/2*": [68, 83, 86, 102, 113, 121, 138, 150, 165, 166, 187, 188, 196, 209, 216, 271, 276, 288, 305, 325, 331, 366, 406, 434, 438, 448, 463, 467, 477, 487, 604, 612, 614, 618, 628, 632, 654, 670, 674, 716, 1007, 1009, 1085, 1086, 1122, 1144, 1225, 1233], "ζ = 1": [-83, 35, 97, 107, 121, 123, 133, 147, 152, 158, 175, 184, 213, 218, 230, 257, 262, 280, 292, 329, 351, 358, 397, 432, 445, 448, 448, 466, 482, 514, 575, 603, 620, 620, 629, 633, 656, 659, 680, 724, 1005, 1009, 1084, 1100, 1112, 1148, 1219, 1244]}, "(0, 0, ζ)": {"ζ = 0": [0, 0, 0, 32, 110, 114, 131, 138, 140, 166, 179, 187, 198, 216, 226, 230, 283, 290, 305, 326, 351, 365, 417, 441, 442, 447, 467, 473, 514, 547, 555, 609, 617, 626, 633, 642, 646, 660, 684, 688, 1010, 1012, 1075, 1086, 1092, 1102, 1226, 1311], "ζ = 1/4*": [31, 32, 43, 93, 105, 118, 126, 131, 142, 161, 176, 185, 198, 212, 220, 227, 266, 299, 306, 321, 349, 366, 434, 436, 441, 452, 467, 473, 510, 547, 549, 609, 616, 626, 634, 644, 648, 659, 684, 689, 1010, 1012, 1076, 1086, 1092, 1101, 1225, 1312], "ζ = 1/2": [30, 47, 71, 92, 114, 118, 120, 138, 161, 168, 176, 180, 190, 204, 221, 224, 237, 302, 308, 321, 347, 366, 434, 438, 454, 459, 466, 474, 499, 543, 546, 608, 615, 625, 634, 645, 650, 657, 684, 691, 1010, 1012, 1078, 1087, 1091, 1100, 1224, 1312]}}, "density_of_states": {"bin_width_cm-1": 100, "percent_of_modes": [6, 20, 12, 9, 15, 2, 18, 2, 0, 0, 9, 4, 4, 0], "percent_imaginary": 0.7}, "mean_frequency_cm-1": null, "zero_point_energy_meV_per_atom": null, "vibrational_entropy_J_per_K_mol_atoms": null, "isochoric_heat_capacity_J_per_K_mol_atoms": null}, "structure": {"cell": {"a": 9.616, "b": 6.316, "c": 7.85, "beta": 122.18}, "sites": [["Mg", "4e", 0.25, 0.25, 0], ["Mg", "4i", 0.0714, 0, 0.2095], ["S", "4i", 0.3839, 0, 0.7054], ["O", "4i", 0.1578, 0, 0.0384], ["O", "4i", 0.2666, 0, 0.4891], ["O", "4i", 0.2977, 0, 0.8158], ["O", "8j", -0.0089, 0.3095, 0.7639]], "relaxed_in": "r²SCAN", "starting_structure": "a calculated one from the Open Quantum Materials Database"}, "ground_state": {"method": "r²SCAN", "program": "our DFT code", "energy_above_hull_meV_per_atom": 50, "magnetic_order": "none"}, "notes_on_the_results": {"notes": ["There are imaginary modes at 2 of the 6 wavevectors that were calculated. The lowest calculated mode is 83i cm⁻¹ at the zone-boundary point q = (1, 0, 0). It has 77% of its kinetic energy on Mg and 17% on O. Mg moves furthest. So the crystal would distort at 0 K, unless zero-point motion prevents it. Heat can make such a structure stable, which harmonic phonons can't show.", "The sums over the modes don't count as values, since they need every mode to be real. With every imaginary mode, which is 0.7% of all, taken as a real one of the same size, the sums over the zone give a mean frequency of 485 cm⁻¹, a zero-point energy of 90.1 meV per atom, and at 298 K an entropy of 16.8 and a heat capacity of 16.4 J/(K·mol of atoms). The lowest gap in the spectrum runs from 738 to 1004 cm⁻¹."]}, "run_times": {"this_property": ["Our DFT code, r²SCAN single point, 33 runs (16 atoms, 4×4×4 k-mesh): 14 to 27 s each on 4 vCPUs (AMD EPYC), summing to 11 min.", "Our DFT code, r²SCAN single point, 97 runs (32 atoms, 32 k-points): 10 to 30 s each on 16 vCPUs, summing to 24 min.", "Our DFT code, r²SCAN DFPT permittivity and Born charges with their ground state (16 atoms, 48 k-points, further k-points of its own for the field's response): 13 s on 16 vCPUs (AMD EPYC).", "phonopy, phonon spectrum and thermal properties from given force constants (16 atoms): 12 s on 4 vCPUs (AMD EPYC).", "phonopy, phonon density of states from given force constants (16 atoms): 7 s on 4 vCPUs (AMD EPYC).", "phonopy, phonon dispersion from given force constants (16 atoms): 4 s on 4 vCPUs (AMD EPYC).", "Together these used 7.3 vCPU-hours."]}}